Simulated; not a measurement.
{"formula": "Sr2YS3", "space_group": "P-3m1", "property": "optical response and colour of a metal", "method": {"name": "r²SCAN", "program": "dft", "known_error": "In our tests on 21 metals, its reflectance near 633 nm missed the measured one by 4 percentage points in the median, but by 19 to 28 in copper, TiN and AuAl₂, and in an earlier test by 38 in VN."}, "notes": ["The spectrum is that of independent particles, without local fields or spin–orbit coupling. The free electrons' damping isn't calculated, but taken as 0.1 eV. The transitions between bands are smeared by 0.1 eV, and their lifetimes, which would smooth peaks and dips, are left out.", "A reflectance is a flat surface's at normal incidence, and the colour is that of its mirror reflection in daylight. They and ε are means over polarisations. The film is free-standing and has that mean ε, and the sunlight is AM1.5G. The sphere is far smaller than the wavelength, and a value for a range is a mean over photon energy. The dip is the lowest clear local minimum from 390 to 750 nm, and its place is only rough.", "The lowest plasmon is taken as the first energy at which ε₁ rises through zero with an ε₂ under 2, or under 5 if that zero is sharp. The strongest peak of energy loss can lie far higher."], "values": {"unscreened_plasma_energy_of_free_electrons_eV": 3.2, "least_unscreened_plasma_energy_over_polarisations_eV": 1.5, "polarisation_of_plasmon_and_onset": "across c", "lowest_plasmon_eV": 1.83, "interband_onset_eV": 0.83, "width_of_clear_window_above_plasmon_eV": 2.04, "reflectance_percent": {"450 nm": 8, "550 nm": 3, "633 nm": 14, "650 nm": 18}, "permittivity_at_633_nm": {"ε1": 0.16, "ε2": 0.96}, "dip_in_reflectance": {"wavelength_nm": 550, "reflectance_percent": 3}, "interband_ε2": {"0.5 eV": 0.0, "0.75 eV": 0.34, "1 eV": 20, "1.25 eV": 6.1, "1.5 eV": 2.6, "2 eV": 0.74, "3 eV": 0.34, "5 eV": 3.8}, "colour_CIELAB": {"L*": 27, "a*": 28, "b*": -12, "C*": 31}, "sunlight_absorbed_by_an_opaque_piece_percent": 61, "daylight_through_a_10_nm_film_percent": 94, "width_of_hyperbolic_range_eV": 0.51, "absorption_of_a_small_sphere_in_water_um2_per_um3": {"400 to 700 nm": 7.1, "700 to 1350 nm": 31}, "mean_interband_ε2_from_800_to_2500_nm": 6.1}, "structure": {"cell": {"a": 4.102, "c": 10.257}, "sites": [["Sr", "2d", "1/3", "2/3", 0.3274], ["Y", "1a", 0, 0, 0], ["S", "1b", 0, 0, 0.5], ["S", "2d", "1/3", "2/3", 0.8507]], "relaxed_in": "r²SCAN", "starting_structure": "a calculated one from the Open Quantum Materials Database"}, "ground_state": {"method": "r²SCAN", "program": "dft", "energy_above_hull_meV_per_atom": 30, "magnetic_order": "none"}, "notes_on_the_results": {"notes": ["The free electrons' plasma energy is 3.20 eV (3.8 across c and 1.5 along c). The plasmon is given for light polarised across c, where the crystal conducts best. With the transitions between bands, the lowest plasmon lies at 1.83 eV, where that polarisation's ε₁ rises through zero and ε₂, with the free electrons' part, is 0.74. By axis, the lowest plasmons are: 1.83 eV across c and 2.08 eV (a zero at 0.36 eV is too damped) along c.", "Up to 8 eV, the mean ε₂ of the transitions between bands has local peaks of 20 at 1.0 eV and 7.2 at 6.9 eV. For light polarised across c, the ε₂ of the transitions between bands first reaches 1 at 0.83 eV. It stays under 1 from the plasmon up to 3.87 eV, which is a clear window of 2.04 eV.", "At 633 nm, by axis, ε is 0.66 + 0.61i across c and −0.84 + 1.7i along c. Depending on the polarisation, it reflects 4% across c and 33% along c, a contrast of 30 points by the unrounded values.", "Between 0.5 and 5 eV, a small sphere of it in water absorbs with its most prominent peak at 1.44 eV, where its cross-section for each volume is 66 μm² per μm³ and ε is −3.1 + 1.6i for the polarisation that absorbs most. The sphere's plasmon needs ε₁ near −3.5 and a small ε₂.", "From 0.41 eV to 0.92 eV the crystal is hyperbolic: ε₁ is negative for one polarisation and positive for another, and in both larger in size than ε₂. The loss matters least at 0.69 eV, where ε is −22 + 4.3i across c and 19 + 0.74i along c. Its lower end is set by the positive ε₁, and just beyond it ε is 3.1 + 3.3i along c. Its upper end is set by the positive ε₁, and just beyond it ε is 34 + 38i along c."]}, "run_times": {"this_property": ["r²SCAN single point with independent-particle optics (6 atoms, 540 k-points, 82 bands, k·p interpolation between the k-points): 42 s on 4 vCPUs (AMD EPYC)."]}}